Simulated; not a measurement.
{"formula": "Sc2MnIr5B2", "space_group": "P4/mbm", "property": "altermagnetism and spin splitting", "method": {"name": "r²SCAN", "program": "dft", "known_error": "Its classing of a given order agreed with a second analysis for all 137 antiferromagnets in our tests, and r²SCAN overstated the largest splitting by 40% in the one metal that we set against photoemission (Yang et al., arXiv:2405.12575)."}, "notes": ["These values belong to the calculated collinear order, which may well not be the real one, and another order would have others.", "The remaining notes are on the crystal's structure and ground state.", "r²SCAN can give a metal moments that are too large, or that the real one lacks, and can choose the wrong order."], "structure": {"cell": {"a": 9.395, "c": 3.038}, "sites": [["Sc", "4g", 0.1765, 0.6765, 0], ["Mn", "2a", 0, 0, 0], ["Ir", "2c", 0, 0.5, 0.5], ["Ir", "8j", 0.0702, 0.2179, 0.5], ["B", "4g", 0.3754, 0.8754, 0]], "relaxed_in": "r²SCAN", "starting_structure": "a calculated one from the Materials Project"}, "values": {"is_altermagnet": true, "largest_spin_moment_within_a_sphere_μB": 3.75, "wave_type": "g", "mean_splitting_in_the_top_1_eV_of_filled_states_eV": 0.016, "mean_splitting_in_the_bottom_1_eV_of_empty_states_eV": 0.018, "largest_splitting_in_those_filled_states_eV": 0.126, "largest_spin_polarisation_of_a_current_percent": 0, "is_clearly_below_other_sorts_of_order": false, "best_other_order_less_best_altermagnet_meV_per_magnetic_atom": 3.2}, "ground_state": {"method": "r²SCAN", "program": "dft", "energy_above_hull_meV_per_atom": 0, "magnetic_order": "antiferromagnetic"}, "notes_on_the_results": {"notes": ["In the calculated order, spins are parallel out to 6.08 Å, and opposed in all of the Mn–Mn pairs at 6.64 Å and in all at 7.30 Å. The real crystal's pattern can be another.", "It is an altermagnet, of g-wave type. No translation or inversion takes one spin's atoms to the other's, but a twofold rotation does. So the two spins' bands are split, with a sign that changes across four surfaces through Γ. Of the orders that were searched, the best that isn't an altermagnet lies within 4 meV per Mn of it, which is too close to rank. That compares the best order of each sort on the structure and k-points of the search's rougher runs, and so leaves out what each gains by relaxing. The two oppose about the same shares of the near pairs of spins, so a list of orders by those shares may show them as one. An order that alternates from cell to cell is no altermagnet. For each of the 5 distinct ways to double the cell, the one that is most like this order was also run, with no atom moved from this order's own relaxed structure. The lowest of those, which alternates across the (110) planes, lies 9.9 meV per Mn higher. The energy that is given for the best other order counts the lowest of the doubled cells too.", "The splittings leave out spin–orbit coupling, and are between each band and the same band of the other spin at its k-point. A mean splitting is over a mesh of 251 k-points that is skewed to keep off the planes where symmetry allows no splitting. The largest splitting found in the top 1 eV of the filled states is 0.13 eV, between −0.28 and −0.15 eV from the Fermi level, at a point near k = (0.35, 0.14, 0.2). Bands are paired in order of energy, which understates a splitting where they cross. By its symmetry, a current is unpolarised in every direction. Here k is in the reciprocal axes of the conventional cell."]}, "run_times": {"this_property": ["r²SCAN single point with band energies (20 atoms, 324 k-points, bands at 125 k-points, spin-polarised): 61 s on 16 vCPUs (Intel Xeon).", "r²SCAN single point, 6 runs (spin-polarised): from 19 s (20 atoms, 192 k-points) to 1.9 min (40 atoms, 96 k-points) on 16 vCPUs (Intel Xeon), summing to 6.5 min.", "Together these used 2.0 vCPU-hours."]}}